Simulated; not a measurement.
{"formula": "ZrTi2Co", "space_group": "Cmcm", "property": "Bader charges", "method": {"name": "r²SCAN, with Bader's analysis of the density", "program": "our DFT code", "known_error": "In our tests on over 100 crystals, our DFT code's and VASP's mean charges of an element differed by 0.01 e in the median, and by about 0.3 e at most, in perchlorates, where our DFT code's match a calculation with all the electrons."}, "notes": ["A Bader charge is not an oxidation state: in a salt it's usually smaller, and in an alloy it also counts how the atoms share the space.", "Our own script averages the atoms' charges, and gives any maximum of the density on a bond between two like atoms of a non-metal or metalloid to those atoms.", "Electrons between the atoms, as in an electride, count as an atom's unless the density has a maximum there.", "The remaining notes are on the crystal's structure and ground state.", "r²SCAN puts the magnetic metals Cr, Fe and Co too low in energy beside many of their compounds, so one that has been made can seem unstable, most of all where that element is among its competing phases."], "structure": {"cell": {"a": 4.204, "b": 10.092, "c": 6.32}, "sites": [["Zr", "4c", 0, 0.0548, 0.25], ["Ti", "8f", 0, 0.3528, 0.039], ["Co", "4c", 0, 0.7942, 0.25]], "relaxed_in": "r²SCAN", "starting_structure": "a calculated one from the Open Quantum Materials Database"}, "values": {"mean_charges_e": {"Zr": 0.88, "Ti": 0.73, "Co": -2.34}, "mean_basin_volumes_Å3": {"Zr": 18.0, "Ti": 13.6, "Co": 21.9}}, "ground_state": {"method": "r²SCAN", "program": "our DFT code", "energy_above_hull_meV_per_atom": 45, "magnetic_order": "none"}, "run_times": {"this_property": ["Our DFT code, r²SCAN single point with Bader charges (8 atoms, 648 k-points): 47 s on 4 vCPUs (AMD EPYC)."]}}